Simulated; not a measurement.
{"material": "amorphous Si₁₂Ge₈Te₈₀", "nominal_atomic_percent": {"Ge": 8.0, "Si": 12.0, "Te": 80.0}, "how_its_cells_were_made": "A learned potential (a NEP) cooled 6 melts of about 100 atoms (starting temperature 1200 K) at 0.7 K/ps, under 0.3 GPa, and another, PET-MAD, annealed them. VASP, in r²SCAN+rVV10 without spin, then relaxed each glass's atoms and volume at 0 K. The melts were cooled under a load, which was chosen to bring six trial glasses near their measured densities. So fast a quench leaves more disorder than a real glass has, and the composition may really crystallise or unmix.", "cells": 6, "density": {"method": "The volume that VASP's r²SCAN+rVV10 gave after the learned potential's quench.", "known_error": "It was about 4% under the measured density in 32 chalcogenide glasses and films.", "g_per_cm3": 5.15}, "thermal_conductivity": {"method": "Calculated by the harmonic theory of Allen and Feldman, in r²SCAN+rVV10 without spin, by our plane-wave PAW DFT code. That relaxed each cell's atoms again at its volume, to 0.003 eV/Å, and found its force constants by perturbation theory, at 300 eV and Γ. They were interpolated to 4×4×4 wavevectors, with the long-ranged forces of the Born charges. Those forces are left out in cells 1, 2, 3, 4 and 5, where the filled and empty levels at that k-point, which may be a defect's, lie within 0.5 eV, and the levels there are smeared by 0.05 eV. A mode's diffusivity sums its couplings to the others by the heat flux, and we gave that sum's delta function a Gaussian's standard deviation of 0.27 to 0.28 meV, which is four spacings of the lower half of the modes. The modes have Bose–Einstein statistics, and the structure is frozen at every temperature. Anharmonicity, the long free paths of sound waves, any electrons' heat and a film's interfaces are left out.", "known_error": "It usually reads low, and it failed its check on changes. For about 35 chalcogenide glasses and films at room temperature, it gave a median of about 0.75 of the measured value, and 0.6 to 1.15 for eight in ten. Most bulk selenides read about 0.7, as did Ge₂Sb₂Te₅, the best-measured film, while one laboratory's films and two Te-rich glasses mostly read high. It followed the changes among bulk Ge–Ga–Se glasses, but among like tellurides it did worse than assuming none. Other temperatures are unchecked, and many such glasses soften or crystallise below 600 K.", "numerical_tests": "In tests on about ten chalcogenide cells, another k-point moved the value at 300 K by up to 4%, and the recommended 500 eV by about 1% at most. Leaving out the Born charges' forces lowered it by 2 to 6%. VASP's force constants, with our own sum, gave 7% more in one cell. Twice the atoms moved GeSe₂'s by −1 ± 3%.", "cautions": ["Some of these results are doubtful; see the notes after them."], "at_300_k_w_per_m_k": 0.118, "its_standard_error_over_the_cells": 0.002, "by_cell_at_300_k_w_per_m_k": {"1": 0.123, "2": 0.117, "3": 0.116, "4": 0.116, "5": 0.123, "6": 0.114}, "thermal_diffusivity_at_300_k_mm2_per_s": 0.107, "by_temperature_w_per_m_k": {"100 K": 0.113, "150 K": 0.116, "200 K": 0.117, "250 K": 0.118, "300 K": 0.118, "400 K": 0.118, "500 K": 0.119, "600 K": 0.119}, "notes_on_the_results": {"cautions": ["In cell 5, some interpolated modes away from Γ are imaginary, and are left out.", "Cell 1: It had an imaginary mode of 2.6 cm⁻¹ at Γ, and was pushed along that and relaxed again."]}}, "minimum_thermal_conductivity": {"method": "Cahill and Pohl's formula, for comparison, with the speeds of sound from Voigt's averages of VASP's r²SCAN+rVV10 elastic constants. For those a learned potential proposed how the ions follow a strain.", "known_error": "It reads high. For about 35 chalcogenides, the value at 300 K was a median 1.3 times the measured one, and 1.1 to 2.1 for eight in ten. Such cells' Young's moduli average about 14% under the measured ones, so the speeds are probably a little low.", "longitudinal_and_transverse_speeds_km_per_s": [2.12, 1.17], "at_300_k_w_per_m_k": 0.23, "at_high_temperature_w_per_m_k": 0.23}, "thermodynamics": {"method": "Our harmonic sums over the same r²SCAN+rVV10 modes of our DFT code, at constant volume.", "known_error": "They weren't checked against measurements. They leave out anharmonicity, expansion, the glass transition and the configurational entropy.", "heat_capacity_j_per_g_k": {"100 K": 0.171, "150 K": 0.194, "200 K": 0.205, "250 K": 0.211, "300 K": 0.215, "400 K": 0.218, "500 K": 0.22, "600 K": 0.222}, "vibrational_entropy_at_300_k_j_per_k_and_mole_of_atoms": 47.0, "zero_point_energy_mev_per_atom": 22.5}, "vibrations": {"method": "Our sums over the same harmonic r²SCAN+rVV10 modes and Allen–Feldman diffusivities of our DFT code, with the cells pooled. A participation ratio is 1 where all atoms share a mode's energy equally.", "known_error": "They weren't checked against measurements. In four cells of various glasses, VASP's wavenumbers agreed within about 5 cm⁻¹ (root mean square). So small a cell describes the lowest band poorly, and overstates a localised mode's participation ratio.", "columns": ["per cent of the modes", "their mean diffusivity in mm²/s", "per cent of the conductivity at 300 K", "their mean participation ratio at Γ", "per cent of the infrared intensity at Γ, by the Born charges of cell 6"], "by_wavenumber_per_cm": {"0 to 50": [24.1, 0.255, 60.1, 0.43, 5.4], "50 to 100": [34.3, 0.108, 35.9, 0.38, 14.7], "100 to 150": [13.3, 0.018, 2.2, 0.11, 16.3], "150 to 200": [10.7, 0.01, 1.0, 0.06, 7.9], "200 to 250": [5.8, 0.003, 0.2, 0.03, 7.6], "250 to 300": [0.7, 0.001, 0.0, 0.02, 0.1], "300 to 350": [5.9, 0.007, 0.3, 0.03, 29.8], "350 to 400": [4.8, 0.006, 0.2, 0.04, 18.1], "400 to 450": [0.2, 0.0, 0.0, 0.02, 0.0], "450 to 500": [0.1, 0.0, 0.0, 0.02, 0.0]}}, "run_times": ["r²SCAN+rVV10 relaxation, perturbation theory and Allen–Feldman sums in our DFT code, 5 runs (100 atoms): 3,069 to 5,966 s each on 16 vCPUs (AMD EPYC, Intel Xeon).", "r²SCAN+rVV10 relaxation, perturbation theory with a field and Allen–Feldman sums in our DFT code (100 atoms): 3,265 s on 16 vCPUs (AMD EPYC)."]}